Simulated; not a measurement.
{"material": "amorphous SiO₂/largely crystalline HfO₂ with an oxide layer of 75% Dy and 25% Ti", "family": "dipole layers between amorphous silica and largely crystalline hafnia", "design": {"dopant": "Dy", "codopant": "Ti", "share": 25}, "added_cations_1e14_per_cm2": {"Dy": 5.44, "Ti": 1.81}, "method": "Learned potentials made this structure. NEP89 quenched the two films, and PET-MAD relaxed them, and then, with every mass set to 25 u, melted the middle of the stack at 5000 K, held it at 3200 K for 4.5 ps, cooled it to 1400 K in 9 ps and then to 100 K, and relaxed it. r²SCAN in our DFT code at 500 eV (PAW, Γ point, dipole correction) then relaxed it for up to 12 steps, towards 0.12 eV/Å. Atoms tagged 0 stayed where the potentials put them, and those tagged 2 moved as one body. The undoped stacks' and crystalline oxides' values were calculated beforehand in our DFT code, with the same PAW files. A threshold shift is the vacuum step of a blank, which is the same stack with a layer of HfO₂, less this stack's. The learned potential is poor for open 4f shells, so it melted Y in place of Dy, and only the DFT relaxation tells the two apart. There Dy is trivalent, with its 4f electrons held in the core, so their levels are left out of the gap.", "check_against_measurements": "This method missed its check: for six elements, differences between mean shifts were 0.32 V off, where 0.25 was allowed and predicting no change gives 0.44. That supports a large change's direction, and not its size. The other quantities are unchecked. Measured with Dy alone, in other stacks: about −0.25 V from a 1 nm cap, of which an unknown share reached the interface (Van Elshocht et al., Journal of Vacuum Science and Technology B 27, 209, 2009). Measured with Ti alone, in other stacks: about +0.25 V for 1 nm of its oxide (Maeng et al., Applied Physics Letters 96, 082905, 2010).", "limits": "There is no silicon channel, gate metal or fixed charge, and the layer was put at the interface by hand. The potentials have no explicit long-range electrostatics. PET-MAD's energies favour large dipoles more than r²SCAN's do, so it probably exaggerates differences between layers. The slab's free faces can set its gap. The melt's height is fixed by an assumed volume for each oxide, which the added thickness mostly repeats.", "note": "This is one small glass. Its step scatters from glass to glass by 0.6 to 1.2 V, depending on the layer, so only the mean of many is a prediction. A state's shares are as our DFT code divides it among the atoms, and another division would give other shares.", "caution": "Some of these results are doubtful; see the notes after them.", "zero_of_the_shifts": "The blank only adds HfO₂ to HfO₂, which should shift nothing, yet its vacuum step lies 0.26 ± 0.05 V from that of the stack with no layer, for an unknown cause. So the zero of these shifts is unsure by about that much, and those from the blank were mostly more negative than the measured ones. This layer's mean shift is negative from the blank and positive from the stack with no layer, so the calculation doesn't show which way it moves a threshold.", "threshold_shift_of_all_cells_V": {"mean": -0.188, "standard_error": 0.069, "cells": 127, "mean_from_the_stack_with_no_layer": 0.077}, "r2SCAN": {"vacuum_step_hafnia_less_silica_eV": -0.005, "slab_gap_eV": 2.687, "highest_filled_state_shares": {"Si": 0.0, "O": 0.96, "Hf": 0.04, "Dy": 0.0, "Ti": 0.0}, "lowest_empty_state_shares": {"Si": 0.01, "O": 0.21, "Hf": 0.01, "Dy": 0.02, "Ti": 0.75}, "threshold_shift_V": -1.6, "largest_force_left_eV_per_angstrom": 0.108, "dopants": {"Dy": {"effective_coordination_number": 5.25, "oxygen_bond_angstrom": 2.274, "share_of_its_oxygens_on_Si": 0.5, "share_of_its_oxygens_on_Hf": 0.67}, "Ti": {"effective_coordination_number": 4.38, "oxygen_bond_angstrom": 1.896, "share_of_its_oxygens_on_Si": 0.2, "share_of_its_oxygens_on_Hf": 0.8}}, "Si_O_Si_bridges": 39, "oxygens_on_one_Si": 17, "O_O_bonds": 0}, "structure_from_the_learned_potentials": {"cell_angstrom": [10.5, 10.5, 29.0], "elements": "Si Si O O Si O O Si O Si Si Si O O O O Si Si O O O O Si O O O O O Si O Si O O O O O Si O Si O Si O O O O O O O O O Si O Si Si Si Si O Si O O O O O Si Si O O O O O O Si O Hf O Hf O O O O O O O O O Hf O Hf Hf O O O O O O Hf Hf O Hf Hf O O O O O O Hf Hf O Hf Hf Hf O O Hf O Hf O O Hf O Hf O O Hf Hf O Hf O O O O O O Hf O O O O Hf O Hf O O Dy Dy O O Ti O O O Dy O O O O Dy O O O O Ti Dy Dy", "tags": "011000010001101000101101010110100101011010111000000101110001111011010101222121111121211212211212111121122221112122212222222212112221112211221111111111111111111111111", "positions_angstrom": [[4.136, 7.156, 6.202], [6.786, 0.794, 16.235], [7.599, 2.751, 10.989], [8.192, 3.64, 8.52], [0.783, 10.255, 5.854], [3.46, 0.611, 8.886], [5.888, 6.121, 8.421], [3.383, 8.128, 11.47], [10.328, 5.417, 7.799], [1.398, 2.364, 6.347], [1.23, 7.497, 5.773], [6.066, 4.508, 16.622], [8.603, 9.815, 13.01], [1.045, 3.868, 5.924], [2.622, 3.034, 10.152], [9.166, 0.664, 8.719], [3.33, 0.616, 7.279], [4.938, 7.411, 8.817], [7.701, 4.37, 16.878], [4.761, 0.127, 6.739], [5.964, 0.729, 14.791], [6.256, 4.924, 11.334], [5.347, 4.935, 7.398], [0.945, 0.792, 10.131], [4.253, 4.158, 8.308], [6.351, 8.365, 14.726], [7.31, 9.97, 6.955], [1.239, 6.456, 9.822], [9.295, 7.827, 10.74], [4.71, 5.647, 6.083], [8.627, 3.574, 10.052], [0.608, 2.029, 7.728], [0.932, 1.259, 5.218], [9.895, 9.334, 10.676], [3.703, 7.352, 7.761], [5.41, 2.748, 12.603], [5.804, 9.42, 7.023], [5.277, 2.617, 10.006], [7.66, 5.676, 11.731], [8.168, 1.87, 6.573], [10.456, 1.544, 9.096], [9.794, 10.191, 6.45], [5.138, 8.481, 17.85], [5.557, 1.274, 17.286], [4.257, 8.911, 12.595], [0.265, 6.257, 5.33], [1.03, 7.616, 7.402], [5.348, 8.243, 5.955], [2.071, 10.156, 6.872], [5.714, 8.797, 8.527], [7.937, 3.423, 6.947], [10.068, 2.808, 10.076], [8.584, 0.428, 7.197], [0.822, 9.976, 11.068], [3.869, 2.751, 9.23], [1.147, 6.246, 11.456], [6.418, 3.913, 6.77], [10.377, 4.962, 6.236], [2.784, 7.264, 5.345], [4.339, 7.517, 10.32], [2.491, 6.919, 12.113], [8.779, 5.034, 10.714], [9.502, 2.056, 13.251], [0.256, 6.779, 8.568], [6.067, 3.266, 11.253], [10.315, 7.164, 11.843], [2.973, 2.084, 6.649], [9.391, 7.396, 9.188], [0.846, 8.879, 5.003], [7.846, 7.338, 11.399], [8.918, 4.305, 5.992], [9.638, 0.455, 13.397], [3.578, 0.269, 23.933], [10.198, 7.266, 22.47], [6.064, 2.017, 22.17], [1.176, 6.103, 19.195], [6.062, 5.516, 22.177], [7.629, 8.097, 18.789], [5.983, 3.639, 15.219], [9.683, 3.522, 20.295], [7.673, 10.376, 19.91], [6.98, 5.571, 19.316], [0.813, 9.015, 22.177], [1.512, 10.134, 16.621], [0.811, 5.518, 22.183], [5.006, 5.482, 19.64], [5.202, 7.378, 20.386], [2.285, 2.018, 23.562], [4.519, 2.326, 14.32], [8.827, 3.766, 23.938], [8.788, 2.022, 21.974], [7.288, 9.848, 16.689], [1.319, 7.192, 17.483], [3.54, 2.024, 21.978], [1.131, 2.201, 16.249], [10.198, 3.767, 22.467], [1.266, 2.356, 19.795], [2.119, 5.393, 15.807], [8.705, 1.604, 19.964], [10.222, 0.695, 16.788], [6.063, 9.016, 22.174], [10.162, 0.038, 14.874], [1.634, 4.187, 19.688], [3.539, 9.015, 21.981], [3.576, 3.766, 23.936], [8.785, 5.516, 21.981], [2.284, 5.516, 23.566], [5.949, 9.05, 19.603], [8.015, 5.537, 13.295], [6.906, 7.896, 16.81], [2.284, 9.015, 23.565], [9.259, 8.99, 19.669], [8.827, 0.269, 23.928], [8.825, 7.267, 23.94], [7.533, 9.015, 23.562], [10.437, 7.362, 20.224], [10.201, 0.267, 22.461], [6.386, 3.765, 23.987], [3.535, 5.516, 21.98], [7.535, 2.018, 23.558], [3.575, 7.266, 23.935], [4.951, 0.267, 22.463], [6.388, 0.269, 23.988], [1.135, 3.765, 23.994], [8.432, 4.466, 18.822], [7.533, 5.515, 23.565], [9.779, 9.699, 17.964], [0.092, 6.253, 16.12], [1.138, 0.268, 23.988], [1.135, 7.269, 23.997], [6.385, 7.267, 23.99], [10.211, 1.957, 18.465], [3.509, 3.014, 15.93], [10.345, 4.415, 15.203], [4.947, 3.766, 22.462], [8.787, 9.013, 21.979], [4.849, 3.671, 20.395], [5.097, 0.347, 20.125], [0.813, 2.018, 22.174], [4.948, 7.264, 22.464], [7.244, 2.685, 19.147], [5.175, 2.128, 19.149], [3.533, 0.472, 14.556], [2.997, 1.808, 18.9], [1.601, 9.365, 14.631], [8.545, 7.8, 13.914], [3.266, 6.157, 18.866], [0.916, 4.786, 11.975], [4.865, 9.389, 14.289], [10.084, 5.418, 18.075], [2.181, 9.142, 10.951], [5.173, 4.044, 17.915], [3.488, 6.918, 16.832], [3.62, 8.468, 15.231], [8.192, 1.663, 16.114], [0.247, 7.638, 14.653], [2.523, 3.002, 13.641], [3.06, 1.058, 16.824], [0.679, 0.096, 12.595], [8.581, 7.041, 16.021], [5.668, 6.111, 16.502], [10.293, 0.312, 20.396], [1.805, 3.632, 15.287], [1.293, 2.775, 11.817], [8.413, 3.55, 14.727]]}, "structure_after_r2SCAN": {"cell_angstrom": [10.5, 10.5, 29.0], "elements": "Si Si O O Si O O Si O Si Si Si O O O O Si Si O O O O Si O O O O O Si O Si O O O O O Si O Si O Si O O O O O O O O O Si O Si Si Si Si O Si O O O O O Si Si O O O O O O Si O Hf O Hf O O O O O O O O O Hf O Hf Hf O O O O O O Hf Hf O Hf Hf O O O O O O Hf Hf O Hf Hf Hf O O Hf O Hf O O Hf O Hf O O Hf Hf O Hf O O O O O O Hf O O O O Hf O Hf O O Dy Dy O O Ti O O O Dy O O O O Dy O O O O Ti Dy Dy", "tags": "011000010001101000101101010110100101011010111000000101110001111011010101222121111121211212211212111121122221112122212222222212112221112211221111111111111111111111111", "positions_angstrom": [[4.136, 7.156, 6.202], [7.024, 0.559, 16.172], [7.673, 2.703, 10.972], [8.192, 3.64, 8.52], [0.783, 10.255, 5.854], [3.46, 0.611, 8.886], [5.888, 6.121, 8.421], [3.443, 8.072, 11.461], [10.328, 5.417, 7.799], [1.398, 2.364, 6.347], [1.23, 7.497, 5.773], [6.314, 4.261, 16.604], [8.814, 9.64, 12.979], [1.045, 3.868, 5.924], [2.665, 3.008, 10.17], [9.166, 0.664, 8.719], [3.33, 0.616, 7.279], [4.938, 7.411, 8.817], [7.953, 4.121, 16.844], [4.761, 0.127, 6.739], [6.193, 0.511, 14.731], [6.333, 4.87, 11.365], [5.347, 4.935, 7.398], [0.991, 0.758, 10.101], [4.253, 4.158, 8.308], [6.55, 8.145, 14.69], [7.31, 9.97, 6.955], [1.244, 6.442, 9.816], [9.331, 7.806, 10.766], [4.71, 5.647, 6.083], [8.681, 3.552, 10.037], [0.608, 2.029, 7.728], [0.932, 1.259, 5.218], [10.022, 9.27, 10.619], [3.703, 7.352, 7.761], [5.504, 2.62, 12.556], [5.804, 9.42, 7.023], [5.341, 2.621, 9.967], [7.742, 5.622, 11.752], [8.168, 1.87, 6.573], [10.479, 1.517, 9.099], [9.794, 10.191, 6.45], [5.407, 8.216, 17.859], [5.796, 1.014, 17.221], [4.295, 8.801, 12.621], [0.265, 6.257, 5.33], [1.03, 7.616, 7.402], [5.348, 8.243, 5.955], [2.071, 10.156, 6.872], [5.714, 8.797, 8.527], [7.937, 3.423, 6.947], [10.119, 2.79, 10.062], [8.584, 0.428, 7.197], [0.951, 9.909, 10.998], [3.906, 2.757, 9.242], [1.178, 6.203, 11.448], [6.418, 3.913, 6.77], [10.377, 4.962, 6.236], [2.784, 7.264, 5.345], [4.4, 7.438, 10.33], [2.507, 6.902, 12.105], [8.841, 5.005, 10.699], [9.717, 1.881, 13.218], [0.256, 6.779, 8.568], [6.143, 3.218, 11.239], [10.347, 7.113, 11.866], [2.973, 2.084, 6.649], [9.389, 7.366, 9.205], [0.846, 8.879, 5.003], [7.897, 7.286, 11.426], [8.918, 4.305, 5.992], [9.856, 0.275, 13.373], [3.857, -0.055, 23.912], [10.477, 6.943, 22.449], [6.343, 1.694, 22.148], [1.448, 5.799, 19.189], [6.341, 5.193, 22.156], [7.893, 7.825, 18.75], [6.226, 3.41, 15.188], [9.954, 3.203, 20.265], [7.952, 10.064, 19.916], [7.267, 5.254, 19.289], [1.092, 8.691, 22.156], [1.739, 9.911, 16.566], [1.09, 5.194, 22.162], [5.287, 5.172, 19.617], [5.484, 7.053, 20.366], [2.564, 1.694, 23.54], [4.72, 2.125, 14.297], [9.106, 3.442, 23.917], [9.066, 1.699, 21.953], [7.55, 9.605, 16.603], [1.574, 6.946, 17.503], [3.819, 1.7, 21.956], [1.36, 1.975, 16.216], [10.477, 3.443, 22.446], [1.551, 2.034, 19.804], [2.352, 5.186, 15.795], [8.981, 1.293, 19.952], [10.452, 0.433, 16.771], [6.342, 8.692, 22.153], [10.409, -0.169, 14.826], [1.896, 3.868, 19.683], [3.818, 8.691, 21.96], [3.855, 3.443, 23.915], [9.064, 5.192, 21.96], [2.563, 5.192, 23.545], [6.226, 8.746, 19.63], [8.171, 5.435, 13.29], [7.142, 7.657, 16.804], [2.563, 8.692, 23.544], [9.543, 8.695, 19.643], [9.106, -0.054, 23.907], [9.104, 6.943, 23.919], [7.812, 8.692, 23.541], [10.713, 7.061, 20.2], [10.48, -0.056, 22.44], [6.664, 3.442, 23.966], [3.814, 5.192, 21.959], [7.814, 1.694, 23.537], [3.854, 6.942, 23.914], [5.23, -0.056, 22.442], [6.667, -0.055, 23.966], [1.414, 3.442, 23.972], [8.708, 4.15, 18.788], [7.812, 5.192, 23.544], [10.027, 9.421, 17.928], [0.343, 6.042, 16.13], [1.417, -0.056, 23.967], [1.414, 6.945, 23.976], [6.664, 6.944, 23.969], [10.513, 1.638, 18.451], [3.732, 2.824, 15.885], [10.558, 4.217, 15.18], [5.226, 3.443, 22.441], [9.066, 8.689, 21.958], [5.164, 3.357, 20.37], [5.383, 0.052, 20.109], [1.092, 1.695, 22.153], [5.227, 6.941, 22.443], [7.536, 2.356, 19.082], [5.45, 1.821, 19.128], [3.745, 0.294, 14.56], [3.278, 1.531, 18.879], [1.86, 9.175, 14.573], [8.818, 7.622, 13.936], [3.532, 5.858, 18.844], [0.985, 4.73, 11.951], [5.087, 9.195, 14.298], [10.366, 5.12, 18.053], [2.317, 9.097, 10.824], [5.435, 3.763, 17.886], [3.726, 6.696, 16.837], [3.86, 8.31, 15.278], [8.423, 1.436, 16.047], [0.502, 7.441, 14.651], [2.678, 2.825, 13.608], [3.275, 0.861, 16.795], [0.873, -0.053, 12.548], [8.834, 6.818, 16.016], [5.906, 5.86, 16.494], [10.569, -0.005, 20.37], [2.01, 3.429, 15.276], [1.364, 2.702, 11.857], [8.629, 3.35, 14.716]]}, "notes_on_the_results": {"known_limit": "Where our DFT code holds a lanthanide's 4f shell in the core, it uses pslibrary's PAW files with an added f projector. That projector was set by agreement with VASP, so a repeat in VASP isn't wholly independent. "}, "run_times": ["melt and quench of 2 cells with the learned potential PET-MAD, 64 runs (165 atoms): 1,990 to 5,839 s each on 4 vCPUs (AMD EPYC, Intel Xeon).", "r²SCAN relaxation in our DFT code, 128 runs (165 atoms): 114 to 1,464 s each on 16 vCPUs (AMD EPYC, Intel Xeon).", "HSE06 single point in our DFT code, 4 runs (165 atoms): 517 to 882 s each on 16 vCPUs (AMD EPYC)."]}